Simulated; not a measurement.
{"formula": "CsRbAs2S4", "space_group": "C2", "property": "Bader charges", "method": {"name": "r²SCAN+rVV10, with Bader's analysis of the density", "program": "our DFT code", "known_error": "In our tests on over 100 crystals, our DFT code's and VASP's mean charges of an element differed by 0.01 e in the median, and by about 0.3 e at most, in perchlorates, where our DFT code's match a calculation with all the electrons."}, "notes": ["A Bader charge is not an oxidation state: in a salt it's usually smaller, and in an alloy it also counts how the atoms share the space.", "Our own script averages the atoms' charges, and gives any maximum of the density on a bond between two like atoms of a non-metal or metalloid to those atoms.", "The remaining notes are on the crystal's structure and ground state.", "The gap in r²SCAN+rVV10 is typically 20 to 30% too narrow, by our tests."], "values": {"mean_charges_e": {"Cs": 0.82, "Rb": 0.84, "As": 0.83, "S": -0.83}, "mean_basin_volumes_Å3": {"Cs": 38.9, "Rb": 30.7, "As": 24.3, "S": 33.2}}, "structure": {"cell": {"a": 8.469, "b": 10.552, "c": 6.478, "beta": 116.68}, "sites": [["Cs", "2a", 0, 0, 0], ["Rb", "2b", 0, 0.3247, 0.5], ["As", "2a", 0, 0.5998, 0], ["As", "2b", 0, 0.728, 0.5], ["S", "4c", 0.1925, 0.6015, 0.449], ["S", "4c", 0.1941, 0.7255, 0.9508]], "relaxed_in": "r²SCAN+rVV10", "starting_structure": "a calculated one from the Open Quantum Materials Database"}, "ground_state": {"method": "r²SCAN+rVV10", "program": "our DFT code", "energy_above_hull_meV_per_atom": 60, "magnetic_order": "none"}, "notes_on_the_results": {"notes": ["The basins leave out 3% of the cell, where the density is under 0.001 electrons per bohr³."]}, "run_times": {"this_property": ["Our DFT code, r²SCAN+rVV10 single point with Bader charges (8 atoms, 150 k-points): 28 s on 4 vCPUs (Intel Xeon)."]}}